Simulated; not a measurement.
{"formula": "DyV6Sn6", "space_group": "P6/mmm", "property": "electric field gradients and quadrupole couplings", "method": {"name": "r²SCAN", "program": "our DFT code", "known_error": "In our tests on 74 crystals, 83 quadrupole couplings of various elements lay typically 10% from the measured ones, and within 25% four times in five, though small ones can be far off."}, "notes": ["The gradients are for atoms at rest. Vzz is the tensor's principal value of largest size. A coupling is the size of eQVzz/h, for the isotope's tabulated quadrupole moment Q (Stone, IAEA, INDC(NDS)-0833, 2021). A site's number counts its element's sites in the structure's order.", "Spin–orbit coupling is left out, which can move the gradients at and beside Sn. In our tests it moved some heavy elements' by next to nothing, and Bi's in Bi₂Se₃ by over half.", "In our tests on five metals of lanthanides with 4f in the core, each relaxed in both codes, our DFT code's and VASP's gradients at atoms other than the lanthanide and Pt differed by up to a quarter, and small ones and their asymmetries by more.", "Any hyperfine field from the 4f moments of Dy is left out.", "The remaining notes are on the crystal's structure and ground state.", "Dy is calculated as trivalent, with its 4f electrons held in the core, so their moment and levels are left out. Its PAW file is pslibrary's, regenerated with an added f projector that was set by agreement with VASP.", "r²SCAN puts grey tin, the reference for Sn, about 0.1 eV per atom too far below white tin, the metal (against the real difference in Mehl et al., arXiv:2010.07168). So a metal's formation energy can be about 0.1 eV too high for each Sn atom, as our fit to measured intermetallics also finds, with a wide scatter. That changes its energy above the hull only where elemental Sn is a competing phase.", "The ground state's values with spin–orbit coupling are our DFT code's without it, plus the changes that VASP finds in r²SCAN, since our DFT code can't add it with our PAW files that hold 4f electrons in the core."], "caution": "Some of these results are doubtful; see the notes after them.", "structure": {"cell": {"a": 5.473, "c": 9.216}, "sites": [["Dy", "1a", 0, 0, 0], ["V", "6i", 0.5, 0, 0.2485], ["Sn", "2c", "1/3", "2/3", 0], ["Sn", "2d", "1/3", "2/3", 0.5], ["Sn", "2e", 0, 0, 0.3292]], "relaxed_in": "r²SCAN", "starting_structure": "a calculated one from the Open Quantum Materials Database"}, "values": {"sites": {"Dy": {"Vzz_1e21_V_per_m2": null}, "V": {"Vzz_1e21_V_per_m2": -5.91, "asymmetry": 0.96, "Vzz_axis": "at right angles to c", "isotope": "51V", "quadrupole_coupling_size_MHz": 7.43, "highest_NQR_line_MHz": 1.44}, "Sn1": {"Vzz_1e21_V_per_m2": -18.7, "asymmetry": 0.0}, "Sn2": {"Vzz_1e21_V_per_m2": -25.9, "asymmetry": 0.0}, "Sn3": {"Vzz_1e21_V_per_m2": 12.6, "asymmetry": 0.0}}}, "ground_state": {"method": "r²SCAN", "program": "our DFT code", "energy_above_hull_meV_per_atom": 5, "magnetic_order_without_4f_moments": "none"}, "notes_on_the_results": {"notes": ["In 10²¹ V/m², Vzz comes out as −3.44 (asymmetry 0.00) at Dy. That isn't given as a value, since the 4f electrons are frozen as a round shell, which leaves out their own gradient.", "By Löwdin's projections, V's d orbitals hold 4.01 electrons, and dxy + dx²−y² − (dxz + dyz)/2 − dz² is −0.17, with z along the axis of Vzz. These counts move charge from anions to cations, so they compare only between sites with like neighbours, and to about 0.03 electron. A positive imbalance makes Vzz more positive, but uneven p orbitals, which aren't counted, often outweigh it.", "At Sn1, Sn2 and Sn3, a coarser mesh of k-points may change the gradient by up to a quarter, or by 0.04 × 10²¹ V/m² where it is small.", "Where the asymmetry is near 1, Vzz's sign and axis say little."]}, "run_times": {"this_property": ["Our DFT code, r²SCAN single point with electric field gradients (13 atoms, 1,008 k-points): 11 s on 16 vCPUs (AMD EPYC).", "Our DFT code, r²SCAN single point with electric field gradients (13 atoms, 486 k-points): 24 s on 4 vCPUs (AMD EPYC).", "Our DFT code, r²SCAN single point (13 atoms, 486 k-points): 35 s on 4 vCPUs (AMD EPYC).", "Together these used 6.9 vCPU-minutes."]}}